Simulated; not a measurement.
{"material": "amorphous As₂₈Ge₈Te₄₀Se₂₄", "nominal_atomic_percent": {"As": 28.0, "Ge": 8.0, "Se": 24.0, "Te": 40.0}, "how_its_cells_were_made": "A learned potential (a NEP) cooled 6 melts of about 100 atoms (starting temperature 1200 K) at 0.7 K/ps, under 0.3 GPa, and another, PET-MAD, annealed them. VASP, in r²SCAN+rVV10 without spin, then relaxed each glass's atoms and volume at 0 K. The melts were cooled under a load, which was chosen to bring six trial glasses near their measured densities. So fast a quench leaves more disorder than a real glass has, and the composition may really crystallise or unmix.", "cell": "Number 4 of 6. One cell's values scatter about the glass's.", "atoms_in_the_cell": {"As": 28, "Ge": 8, "Se": 24, "Te": 40}, "structure": {"method": "A learned potential's quench, last relaxed in r²SCAN+rVV10 by our DFT code.", "cubic_cell_side_angstrom": 14.688, "positions_angstrom": {"As": [[4.32, 7.42, 8.12], [11.17, 9.83, 10.79], [8.03, 3.55, 5.5], [0.54, 13.89, 4.25], [14.51, 8.63, 8.12], [4.2, 14.18, 4.92], [13.22, 5.65, 9.89], [2.66, 6.63, 12.29], [14.29, 5.71, 13.27], [2.68, 1.26, 14.5], [0.04, 9.87, 4.09], [12.2, 12.91, 9.17], [8.42, 11.97, 13.27], [3.75, 9.03, 3.26], [6.03, 5.83, 7.1], [8.0, 7.22, 11.98], [9.16, 11.45, 10.86], [11.03, 9.27, 13.27], [8.63, 14.43, 12.98], [1.89, 4.84, 13.83], [9.97, 6.13, 4.32], [5.41, 9.61, 13.13], [2.97, 12.56, 13.0], [5.72, 4.02, 12.93], [6.49, 14.3, 9.68], [14.02, 12.03, 2.98], [13.33, 2.13, 13.4], [3.28, 8.56, 13.89]], "Ge": [[8.09, 3.18, 9.16], [3.1, 6.77, 4.07], [11.96, 14.27, 4.87], [2.54, 9.67, 6.23], [9.98, 2.22, 6.33], [10.11, 4.33, 12.44], [4.57, 3.55, 5.23], [2.62, 3.57, 2.34]], "Se": [[5.15, 5.53, 4.0], [6.35, 2.04, 4.67], [11.75, 2.77, 11.69], [4.49, 3.44, 1.02], [4.46, 4.04, 7.54], [6.81, 1.47, 8.1], [10.59, 11.46, 14.21], [1.4, 10.44, 8.27], [11.75, 12.19, 3.77], [1.44, 5.64, 2.73], [7.54, 5.52, 9.0], [2.37, 12.54, 5.03], [1.68, 9.78, 2.27], [10.2, 6.4, 11.26], [12.65, 11.68, 11.15], [10.38, 2.85, 8.63], [4.34, 14.25, 2.5], [1.02, 2.06, 1.36], [9.82, 13.39, 9.62], [9.95, 14.53, 6.08], [2.56, 2.59, 4.53], [4.96, 9.47, 7.09], [8.67, 8.88, 13.58], [13.89, 14.14, 6.24]], "Te": [[1.16, 13.67, 14.54], [8.92, 4.01, 3.1], [4.84, 7.72, 1.2], [6.18, 0.11, 13.87], [12.53, 6.26, 3.55], [8.93, 8.04, 2.87], [12.85, 5.97, 7.31], [7.26, 5.85, 14.14], [12.3, 1.5, 3.15], [1.35, 14.0, 9.95], [13.54, 0.26, 10.37], [1.97, 2.7, 12.32], [14.25, 10.13, 13.93], [12.31, 14.65, 14.54], [5.04, 1.0, 11.34], [10.75, 8.02, 7.15], [7.33, 8.7, 5.02], [12.21, 3.2, 5.37], [4.55, 13.38, 8.22], [7.91, 2.85, 11.82], [9.73, 0.61, 0.53], [10.28, 5.09, 0.22], [13.78, 8.15, 10.66], [0.27, 7.63, 0.26], [4.43, 11.35, 0.16], [4.76, 5.66, 11.09], [7.21, 10.43, 9.35], [12.52, 8.94, 2.91], [7.02, 11.57, 3.05], [13.0, 4.17, 0.44], [4.93, 11.01, 10.94], [6.89, 14.19, 2.24], [2.21, 6.8, 6.58], [1.07, 4.99, 9.71], [6.1, 12.48, 5.64], [2.36, 1.21, 8.06], [8.96, 10.39, 6.49], [1.52, 10.57, 12.01], [0.3, 3.03, 7.88], [12.59, 10.1, 7.12]]}}, "density": {"method": "The volume that VASP's r²SCAN+rVV10 gave after the learned potential's quench.", "known_error": "It was about 4% under the measured density in 32 chalcogenide glasses and films.", "g_per_cm3": 5.07}, "thermal_conductivity": {"method": "Calculated by the harmonic theory of Allen and Feldman, in r²SCAN+rVV10 without spin, by our plane-wave PAW DFT code. That relaxed the cell's atoms again at its volume, to 0.003 eV/Å, and found its force constants by perturbation theory, at 300 eV and Γ. They were interpolated to 4×4×4 wavevectors, with the long-ranged forces of the Born charges. A mode's diffusivity sums its couplings to the others by the heat flux, and we gave that sum's delta function a Gaussian's standard deviation of 0.32 meV, which is four spacings of the lower half of the modes. The modes have Bose–Einstein statistics, and the structure is frozen at every temperature. Anharmonicity, the long free paths of sound waves, any electrons' heat and a film's interfaces are left out.", "known_error": "It usually reads low, and it failed its check on changes. For about 35 chalcogenide glasses and films at room temperature, it gave a median of about 0.75 of the measured value, and 0.6 to 1.15 for eight in ten. Most bulk selenides read about 0.7, as did Ge₂Sb₂Te₅, the best-measured film, while one laboratory's films and two Te-rich glasses mostly read high. It followed the changes among bulk Ge–Ga–Se glasses, but among like tellurides it did worse than assuming none. Other temperatures are unchecked, and many such glasses soften or crystallise below 600 K.", "at_300_k_w_per_m_k": 0.14, "along_x_y_and_z_at_300_k_w_per_m_k": [0.145, 0.148, 0.126], "by_temperature_w_per_m_k": {"100 K": 0.13, "150 K": 0.136, "200 K": 0.138, "250 K": 0.139, "300 K": 0.14, "400 K": 0.14, "500 K": 0.141, "600 K": 0.141}}, "dielectric_response": {"method": "Perturbation theory in r²SCAN+rVV10 by our DFT code, on one shifted k-point, with the ions' part from the harmonic modes at Γ. One soft mode can dominate that part in a cell.", "known_error": "These weren't checked against measurements, and defect levels in a quenched cell's gap can inflate them. In 99 chalcogenide cells the electronic constant was a median 6% above that of a method in VASP, and the static one 9%. In this cell, the program warned that the k-points may be too few for this response.", "electronic_dielectric_constant": 13.2, "static_dielectric_constant": 22.7, "mean_born_charges_e": {"As": 1.17, "Ge": 2.56, "Se": -1.51, "Te": -0.43}}, "run_times": ["r²SCAN+rVV10 relaxation, perturbation theory with a field and Allen–Feldman sums in our DFT code (100 atoms): 1,067 s on 16 vCPUs (AMD EPYC)."]}